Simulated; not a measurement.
{"formula": "Sr4Mn3O10", "space_group": "Cmce", "property": "relaxed structure and formation energy", "method": {"name": "r²SCAN+U (U = 1.7 eV on Mn)", "program": "dft", "known_error": "On oxides and halides with a U in our tests, it missed measured formation enthalpies by 0.03 eV per atom and volumes by 1% on average. Its competing phases and elements may have used any of our builds. Put on one zero, their energies agreed within 0.13 meV per atom in nine of ten, but about one magnetic run in fifty ended in another state."}, "notes": ["The hull is built from a list of measured and predicted phases of these elements, in the same method. Most of those were relaxed by a learned potential and then loosely by DFT, which in a few left the potential's cell as it was.", "The energies of the metals with a U, and of O₂, F₂ and Cl₂, each have a shift that is fitted to measured formation enthalpies.", "A label such as Sr1 counts that element's sites, in the structure's order.", "The formation energy is relative to fcc Sr (ferromagnetic in r²SCAN, unlike the real metal; the moments lower that metal by about 8 meV per Sr atom), Mn's fitted energy and O₂'s fitted energy.", "In our tests on oxides, the gap in r²SCAN with a U missed measured ones by 0.5 eV on average, and was about as often too wide as too narrow.", "r²SCAN+U can choose the wrong magnetic order, or give one to a crystal that really has none."], "caution": "Some of these results are doubtful; see the notes after them.", "structure": {"cell": {"a": 5.477, "b": 12.416, "c": 12.588}, "sites": [["Sr", "8f", 0, 0.0319, 0.358], ["Sr", "8f", 0, 0.2389, 0.1144], ["Mn", "4a", 0, 0, 0], ["Mn", "8f", 0, 0.1297, 0.8477], ["O", "8e", 0.25, 0.3825, 0.25], ["O", "8f", 0, 0.0364, 0.1461], ["O", "8f", 0, 0.2258, 0.3457], ["O", "16g", 0.2285, 0.1087, 0.9634]], "relaxed_in": "r²SCAN+U (U = 1.7 eV on Mn)", "before_relaxation": {"source": "a measured one from the Crystallography Open Database", "space_group": "Cmce", "cell": {"a": 5.477, "b": 12.466, "c": 12.528}, "sites": [["Sr", "8f", 0, 0.0314, 0.3574], ["Sr", "8f", 0, 0.2387, 0.1116], ["Mn", "4a", 0, 0, 0], ["Mn", "8f", 0, 0.1317, 0.8482], ["O", "8e", 0.25, 0.3805, 0.25], ["O", "8f", 0, 0.0363, 0.1473], ["O", "8f", 0, 0.2266, 0.3525], ["O", "16g", 0.2268, 0.1074, 0.9649]]}}, "values": {"formation_energy_eV_per_atom": -2.627, "energy_above_hull_meV_per_atom": 4, "band_gap_eV": 2.57, "gap_is_direct": false, "least_direct_gap_eV": 2.6, "density_g_per_cm3": 5.24, "volume_Å3_per_atom": 12.59, "magnetic_order": "antiferromagnetic", "kind_of_order_is_decided_in_this_method": true, "net_moment_μB_per_formula_unit": 0.0, "dimensions_of_bonding": 3, "is_polar": false, "nearest_neighbours_Å": {"Mn–O": 1.79, "Sr–O": 2.41}, "neighbours": {"Sr1": "10 O at 2.41 to 2.86 Å", "Sr2": "10 O at 2.55 to 2.92 Å [1 more O at 3.41 Å]", "Mn1 and Mn2": "6 O at 1.79 to 2.06 Å [MnO₆ octahedron, uneven bonds, angles 80 to 98°]", "O1": "2 Mn at 1.85 Å (171° apart) and 4 Sr (2 at 2.68 and 2 at 2.82 Å)", "O2 and O4": "2 Mn at 1.89 to 2.06 Å (78 to 81° apart) and 4 Sr at 2.55 to 2.86 Å", "O3": "1 Mn at 1.79 Å and 4 Sr (1 at 2.41, 2 at 2.79 and 1 at 2.92 Å)"}, "shortest_distances_of_other_pairs_Å": {"Mn–Mn": 2.5, "Sr–Mn": 3.22, "Sr–Sr": 3.65}, "lowest_mixture_of_other_formulas": [{"formula": "Sr7Mn4O15", "space_group": "P2_1/c", "share_of_atoms": 0.51, "formation_energy_eV_per_atom": -2.709, "structure_is_from": "the Materials Project"}, {"formula": "SrMnO3", "space_group": "C222_1", "share_of_atoms": 0.49, "formation_energy_eV_per_atom": -2.551, "structure_is_from": "the Materials Project"}], "energy_above_that_mixture_meV_per_atom": 4}, "measured": ["Measured at 293 K: a = 5.477 Å, b = 12.466 Å and c = 12.528 Å (Solid State Sciences 2, 1, 1998; COD 1519040). The relaxed volume is 0.1% larger. In the measured cell, the relaxed fractional coordinates put every atom within 0.09 Å of its measured place.", "Measured: volume 12.58 Å³/atom (293 K, diffraction)."], "notes_on_the_results": {"notes": ["DFT reaches this structure both by itself and after a learned potential has taken the relaxation's first steps. No distortion of lower symmetry was looked for, except any that an order of spins or orbitals brings, so the crystal may be unstable against one.", "Through its 10 O, Sr1 shares faces with 6 Sr and 5 Mn, edges with 2 Sr, and corners with 6 Sr and 4 Mn. Through its 10 O, Sr2 shares faces with 5 Sr and 4 Mn, edges with 4 Sr and 1 Mn, and corners with 6 Sr and 3 Mn. Through its 6 O, Mn1 shares faces with 6 Sr and 2 Mn, and corners with 6 Sr. Through its 6 O, Mn2 shares faces with 6 Sr and 1 Mn, an edge with 1 Sr, and corners with 4 Sr and 2 Mn (Mn–O–Mn 171°).", "No other structure of this formula was found to lie lower.", "The relaxed crystal is itself among the listed phases, one from the Materials Project, and the Materials Project or the COD lists a sample in its space group.", "In rougher runs, whose k-points may differ, another magnetic order lies only 2.2 meV per Mn above the one that is given, and has a gap in r²SCAN+U that is about 0.5 eV narrower.", "Occupations of the d shells' natural orbitals, out of 1 for each spin, with U = 1.7 eV on Mn: Mn1, majority 0.99 × 3, 0.49, 0.48 and minority 0.34 × 2, 0.15, 0.14 × 2; Mn2, majority 0.99 × 3, 0.48, 0.45 and minority 0.34, 0.32, 0.17, 0.16, 0.15.", "The band gap is indirect, from Γ to a point near k = (0.16, 0, 0.5). The least direct gap lies at a point near k = (0.14, 0.42, 0.39). Here k is in the reciprocal axes of the conventional cell."]}, "run_times": {"relaxation_and_ground_state": ["The learned potential PET-OMat, first guess at the structure, which DFT may not use (34 atoms): 11 s on 4 vCPUs (AMD EPYC).", "r²SCAN+U single point, 7 runs (34 atoms, 24 k-points): from 25 s to 61 s (both of those: spin-polarised, light settings) on 4 vCPUs (AMD EPYC), summing to 4.7 min.", "r²SCAN+U single point, 17 runs (spin-polarised): from 10 s (34 atoms, 24 k-points, light settings) to 30 s (34 atoms, 120 k-points) on 16 vCPUs, summing to 5.1 min.", "r²SCAN+U relaxation, 5 runs (34 atoms, spin-polarised): from 19 s (16 k-points, 5 steps) to 49 s (24 k-points, 6 steps) on 16 vCPUs, summing to 2.7 min.", "r²SCAN+U single point with band energies, 3 runs (34 atoms, 120 k-points, spin-polarised): from 26 s (bands at 15 k-points) to 45 s (bands at 63 k-points) on 16 vCPUs (AMD EPYC), summing to 1.8 min.", "Together these used 2.9 vCPU-hours."]}}